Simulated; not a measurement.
{"formula": "MnVO3", "space_group": "Cmcm", "property": "effective masses", "method": {"name": "r²SCAN+U without spin–orbit coupling or phonons, as the bare bands' conductivity masses, averaged over each edge's carriers at 300 K", "program": "The DFT code and BoltzTraP2 26.3.1"}, "notes": ["A carrier's mass is the harmonic mean over directions.", "The distance to the next band is the least at one k-point, among the states within 0.1 eV of the edge.", "A density-of-states mass is that of one band with both spins which would hold as many carriers.", "The moments are held in their order, which a real crystal may have lost at 300 K. Another order, even of nearly the same energy, can halve or double a heavy mass.", "Values are capped at 50 mₑ. A heavier mass is only rough, and the interpolation's noise can make it far too light.", "These masses can depend strongly on the U, and with the same U two codes differed by a quarter in one of our tests. Real carriers in such a crystal may hop as small polarons, which are left out.", "Coordinates of k are in the reciprocal axes of the conventional cell.", "The remaining notes are on the crystal's structure and ground state.", "In our tests on oxides, the gap in r²SCAN with a U missed measured ones by 0.5 eV on average, and was about as often too wide as too narrow.", "r²SCAN+U can choose the wrong magnetic order, or give one to a crystal that really has none."], "caution": "Some of these results are doubtful; see the notes after them.", "values": {"electron_mass_mₑ": 2.4, "electron_masses_by_direction_mₑ": {"along c": 1.3, "along a": 3.4, "along b": 5.1}, "electron_density_of_states_mass_mₑ": 2.7, "effective_density_of_conduction_states_at_300_K_per_cm3": 1.1e+20, "conduction_bottom_at": "near k = (0.59, 0.01, 0)", "distance_to_the_next_conduction_band_of_its_spin_eV": 0.0, "distance_to_the_conduction_bottom_of_the_other_spin_eV": 0.64, "hole_mass_mₑ": 5.5, "hole_masses_by_direction_mₑ": {"along a": 3.4, "along c": 4.1, "along b": "over 50"}, "hole_density_of_states_mass_mₑ": 9.9, "effective_density_of_valence_states_at_300_K_per_cm3": 7.9e+20, "valence_top_at": "Γ", "distance_to_the_next_valence_band_of_its_spin_eV": 0.0, "distance_to_the_valence_top_of_the_other_spin_eV": 2.35}, "structure": {"cell": {"a": 5.363, "b": 10.479, "c": 5.275}, "sites": [["Mn", "4c", 0, 0.0848, 0.25], ["V", "4c", 0, 0.4325, 0.25], ["O", "4c", 0, 0.2741, 0.25], ["O", "8e", 0.2676, 0, 0]], "relaxed_in": "r²SCAN+U (U = 1.7 eV on Mn and 1 eV on V)", "starting_structure": "a calculated one from the Alexandria database"}, "ground_state": {"method": "r²SCAN+U", "program": "dft", "energy_above_hull_meV_per_atom": 8, "magnetic_order": "ferromagnetic"}, "notes_on_the_results": {"notes": ["Holes, whose edge lies at Γ: 3.37 mₑ along a, 4.07 along c and 390 along b, with a harmonic mean of 5.51. Their density-of-states mass, that of one band with both spins which would hold as many carriers as all their valleys do, is 9.94 mₑ. At the edge's own wavevector, the next band of its spin lies 0.10 eV lower. Among the states within 0.1 eV of the edge, that vertical distance falls to zero. The other spin's edge lies about 2.35 eV lower.", "HSE06 puts the valence top at zone-boundary point k = (0, 1, 0), so the holes' masses may differ from these.", "A check of the slopes at some points suggests that the interpolation makes the holes about 8% too heavy.", "The remaining notes are on the crystal's structure and ground state.", "The crystal's relaxation began in space group P-1 with 10 atoms in the primitive cell, and ended within 0.03 Å of the higher symmetry of space group Cmcm."], "on_the_method": {"known_error": "We have no test on magnets or on bands as narrow as its holes', whose masses depend strongly on the functional and the U, and whose real carriers often hop as small polarons."}}, "run_times": {"this_property": ["r²SCAN+U single point with band energies, 6 runs (10 atoms, 288 k-points, spin-polarised): from 11 s (bands at 269 k-points) to 33 s (bands at 296 k-points) on 16 vCPUs, summing to 1.9 min.", "BoltzTraP2, band interpolation and Boltzmann transport (10 atoms, 6 bands, 633 irreducible k-points): 10 s on 4 vCPUs (AMD EPYC).", "Together these used 31 vCPU-minutes."]}}